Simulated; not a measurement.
{"subject": "Diffusion of one Ni adatom at a B step (with a triangular microfacet) of Re(0001)", "series": ["Adatoms at a B step (with a triangular microfacet) of Re(0001), in which the adatom changes", "Ni adatoms at a B step (with a triangular microfacet) of metals' close-packed faces, in which the substrate's metal changes"], "substrate": "The cell has Re₁₀₈ and one adatom, in 8.25 × 19.58 Å at 90°, and is 25.1 Å high. It was cut from the hcp crystal (a = 2.752 Å in r²SCAN+rVV10, and r²SCAN+rVV10's c/a of 1.618), with close-packed rows along x, and its lowest 54 atoms are held. The slab is the vicinal (1 0 -1 8) face, whose straight steps have no kinks and lie only four or five rows apart. The clean slab was relaxed in each semilocal method, also from one random shake, which found nothing lower by over 0.02 eV. No other reconstruction was tried, whatever the real face does.", "method": {"r²SCAN+rVV10": "Plane-wave PAW in the DFT code, with a cutoff of 510 eV (the middle of a smooth one), 4 × 2 k-points shifted off Γ, Gaussian smearing of 0.15 eV extrapolated to zero, and a dipole correction. Spin is collinear, with a free moment. Each site and saddle is converged to 0.03 eV/Å on DFT's own forces, and each saddle's DFT curvature along its path is negative or nearly zero, unless a doubt says otherwise. Forces had an SCF tolerance of 1e-6 eV an atom, which is looser than the default. Each energy had the default, and the program's search for lower electronic states.", "PBEsol": "Converged in the same way at its own lattice constant (-0.0%), with a cutoff of 420 eV. Its points began at r²SCAN+rVV10's, and it had no search of its own for other sites or paths.", "RPBE": "Converged in the same way at its own lattice constant (+1.2%), with a cutoff of 420 eV. Its points began at r²SCAN+rVV10's, and it had no search of its own for other sites or paths.", "search": "The learned potential PET-OMat-S v1.0.0 and then PET-OMAD-S v1.0.0, corrected to this case's 40 r²SCAN+rVV10 points, proposed the structures. From 17 unlike places it found 8 sites and traced 6 paths between sites, and 3 exchanges with one surface atom, of which DFT followed the lowest if it came within about 0.6 eV of the hops. Every energy here is DFT's, but which sites a saddle joins, and the stability of each point in other directions, rest on that corrected potential.", "left_out": "The energies have no zero-point or thermal part, and no spin–orbit coupling. The cell is neutral, and the surface has no defects but those named."}, "known_errors": ["Against 5 measured barriers along steps, r²SCAN+rVV10's median error is 35% (0.27 eV), and against 10 measured Ehrlich–Schwoebel barriers it is 0.15 eV (120% of their mean size), with 0.68 eV the worst. PBEsol's are 39% and 136%, and RPBE's 30% and 98%. Always guessing the median measured value would err by 18% and 0.05 eV (44%), so both miss our marks. It was noticed afterwards that one measured descent probably counts from a trap at the step's brink. Counted so, r²SCAN+rVV10's median error falls to 0.10 eV (85%), which still misses. Real steps have kinks, at which descent can be easier. On flat faces, mostly of metals, r²SCAN+rVV10's barriers have a median error of 26% against 87 measurements, which misses our mark of 20%.", "Against 26 measured adsorption energies of metal atoms, nearly all on metals, r²SCAN+rVV10's median error is 26% (0.53 eV; always guessing the measured median gives 15%), and it binds too strongly in 21. That misses our mark of 10%.", "A harder search from other starts, begun on another potential, was made for 7 random cases of this sort (1 slower one had not ended, and may do worse). It changed none of 27 barriers by over 0.03 eV, and 1 more had a value in only one of the searches. Rearranged structures are only met by chance, and it met one over 0.1 eV below the usual search's lowest in none of those cases.", "In 4 random cases at steps, one more layer with a finer k-mesh and more vacuum changed barriers by a mean of 0.02 eV (4% of their mean size) and at most 0.05 eV, and adsorption energies by a mean of 0.01 eV (1% or less of their mean size) and at most 0.01 eV. It changed one case's Ehrlich–Schwoebel barriers by more, from +0.09 to -0.06 eV by a hop, and from -0.07 to -0.16 by exchange. Wider terraces weren't tried. "], "meanings": "An adsorption energy is from the clean slab and the free atom, and is negative where the atom binds. The terrace's hop runs along the step, between the first and second rows behind the edge's own. A barrier for descending counts from the lowest site at the brink, or from the terrace's if the brink has none. An Ehrlich–Schwoebel barrier is the descent's saddle less that of the terrace's hop. In an exchange the adatom takes the place of an atom of the edge, and pushes it out to the step's foot. Exchange on the terrace and along the foot isn't covered, though on some (100) faces it is the terrace's easier move.", "energies_eV": {"barrier for hopping on the terrace": {"r²SCAN+rVV10": 0.347, "PBEsol": 0.384, "RPBE": 0.336}, "barrier for hopping along the step's foot": {"r²SCAN+rVV10": 0.408, "PBEsol": 0.446, "RPBE": 0.376}, "barrier for descending by a hop": {"r²SCAN+rVV10": 0.388, "PBEsol": 0.419, "RPBE": 0.296}, "Ehrlich–Schwoebel barrier, by a hop": {"r²SCAN+rVV10": 0.184, "PBEsol": 0.182, "RPBE": 0.083}, "barrier for descending by exchange": {"r²SCAN+rVV10": 0.82, "PBEsol": 0.932, "RPBE": 0.911}, "Ehrlich–Schwoebel barrier, by exchange": {"r²SCAN+rVV10": 0.615, "PBEsol": 0.695, "RPBE": 0.698}, "energy at the step's foot, from the terrace": {"r²SCAN+rVV10": -0.482, "PBEsol": -0.513, "RPBE": -0.361}, "adsorption energy at the step's foot": {"r²SCAN+rVV10": -4.772, "PBEsol": -5.526, "RPBE": -4.258}}, "agreement_between_methods": ["The barrier for hopping along the step's foot spans 0.070 eV among these 3 methods, or 17% of their mean size.", "The adsorption energy at the step's foot spans 1.268 eV among these 3 methods, or 26% of their mean size.", "Of descent by a hop and descent by exchange, descent by a hop is lower in r²SCAN+rVV10, PBEsol and RPBE.", "They agree on the sign of each energy that more than one of them gives."], "rates_per_second": {"about": "At 25, 100, 250 and 400 °C, for crossing one copy of that saddle from the site that its barrier counts from, by transition-state theory with no tunnelling or recrossing. Every method takes r²SCAN+rVV10's prefactors, which treat the adatom alone, on a held slab, as a quantum harmonic oscillator. The prefactors haven't been checked against measurements, and an error of 0.1 eV in a barrier changes a rate 49-fold at 25 °C and 5.6-fold at 400 °C.", "hopping on the terrace": {"prefactor": "4.2e12, 4.2e12, 4.2e12, 4.2e12 (from vibrations of 3.9, 4.0 and 7.4 THz at the site, and 4.3 and 6.5 THz across the saddle)", "r²SCAN+rVV10": "5.8e6, 8.7e7, 1.9e9, 1.0e10", "PBEsol": "1.4e6, 2.7e7, 8.3e8, 5.5e9", "RPBE": "8.9e6, 1.2e8, 2.4e9, 1.3e10", "fastest_over_slowest": "6.5, 4.4, 2.9, 2.3"}, "hopping along the step's foot": {"prefactor": "1.1e12, 1.1e12, 1.1e12, 1.1e12 (from vibrations of 2.0, 3.1 and 6.6 THz at the site, and 5.7 and 6.3 THz across the saddle)", "r²SCAN+rVV10": "1.4e5, 3.5e6, 1.3e8, 1.0e9", "PBEsol": "3.2e4, 1.1e6, 5.7e7, 5.2e8", "RPBE": "5.0e5, 9.4e6, 2.7e8, 1.7e9", "fastest_over_slowest": "15, 8.8, 4.7, 3.3"}, "descending by a hop": {"prefactor": "2.8e12, 2.8e12, 2.8e12, 2.8e12 (from vibrations of 3.2, 4.0 and 7.4 THz at the site, and 4.5 and 7.6 THz across the saddle)", "r²SCAN+rVV10": "7.8e5, 1.6e7, 5.1e8, 3.5e9", "PBEsol": "2.3e5, 6.1e6, 2.6e8, 2.0e9", "RPBE": "2.8e7, 2.8e8, 3.9e9, 1.7e10", "fastest_over_slowest": "1.2e2, 46, 15, 8.3"}, "descending by exchange": {"prefactor": "4.2e12, 4.2e12, 4.2e12, 4.2e12 (assumed to be that for hopping on the terrace, so these rates may be tenfold off or more)", "r²SCAN+rVV10": "5.9e-2, 3.5e1, 5.3e4, 3.0e6", "PBEsol": "7.5e-4, 1.1e0, 4.4e3, 4.4e5", "RPBE": "1.7e-3, 2.1e0, 7.0e3, 6.3e5", "fastest_over_slowest": "78, 33, 12, 6.9"}}, "sites_and_saddles_in_r²SCAN+rVV10": {"terrace site": {"nearest_neighbours_A": "1 Re at 2.39, 2 Re at 2.41", "distance_beyond_the_edge's_row_A": -3.87, "height_over_the_edge's_row_A": 1.87, "most_displaced_atom_of_the_slab": "Re, by 0.10 Å", "adatom's_Bader_charge_e": -0.15, "adatom's_Hirshfeld_moment_muB": 0.0, "change_in_the_work_function_eV": -0.2, "atoms_around_the_adatom_A": "Ni 0.00 0.00 0.00; Re 0.00 1.99 -1.33; Re -1.42 -0.38 -1.90; Re 1.42 -0.38 -1.90; Re 0.00 -2.67 -2.47; Re -2.76 1.94 -1.41; Re 2.76 1.94 -1.41; Re 0.00 0.89 -3.76"}, "saddle on the terrace": {"energy_over_the_terrace_site_eV": 0.347, "nearest_neighbours_A": "1 Re at 2.36, 1 Re at 2.39", "distance_beyond_the_edge's_row_A": -3.4, "height_over_the_edge's_row_A": 1.95, "most_displaced_atom_of_the_slab": "Re, by 0.11 Å", "adatom's_Bader_charge_e": -0.07, "adatom's_Hirshfeld_moment_muB": 0.8, "cell's_moment_muB": 1.03, "change_in_the_work_function_eV": -0.23, "adatom's_rough_share_of_the_motion_along_the_path": 0.96, "atoms_around_the_adatom_A": "Ni 0.00 0.00 0.00; Re -0.86 1.57 -1.53; Re 0.62 -0.85 -2.14; Re 1.93 1.47 -1.51; Re -2.16 -0.78 -2.10; Re 0.56 3.76 -1.13; Re 3.34 -0.78 -2.15; Re -0.80 0.46 -3.96; Re -0.80 -3.11 -2.67; Re -3.58 1.50 -1.60"}, "site at the brink": {"energy_over_the_terrace_site_eV": 0.143, "nearest_neighbours_A": "2 Re at 2.39, 1 Re at 2.46", "distance_beyond_the_edge's_row_A": -1.55, "height_over_the_edge's_row_A": 1.88, "most_displaced_atom_of_the_slab": "Re, by 0.10 Å", "adatom's_Bader_charge_e": -0.15, "adatom's_Hirshfeld_moment_muB": 0.0, "change_in_the_work_function_eV": -0.15, "atoms_around_the_adatom_A": "Ni 0.00 0.00 0.00; Re -1.43 -0.35 -1.87; Re 1.43 -0.35 -1.87; Re 0.00 1.96 -1.48; Re 0.00 -2.60 -2.48; Re -2.76 1.92 -1.48; Re 2.76 1.92 -1.48; Re 0.00 0.99 -3.76"}, "saddle of the descent by a hop": {"energy_over_the_terrace_site_eV": 0.531, "nearest_neighbours_A": "2 Re at 2.32", "distance_beyond_the_edge's_row_A": 0.98, "height_over_the_edge's_row_A": 1.6, "most_displaced_atom_of_the_slab": "Re, by 0.07 Å", "adatom's_Bader_charge_e": -0.18, "adatom's_Hirshfeld_moment_muB": 0.0, "change_in_the_work_function_eV": -0.15, "adatom's_rough_share_of_the_motion_along_the_path": 0.96, "atoms_around_the_adatom_A": "Ni 0.00 0.00 0.00; Re 1.42 -0.60 -1.73; Re -1.42 -0.60 -1.73; Re 0.00 0.81 -3.47; Re 0.00 -2.83 -2.24; Re 2.75 0.82 -3.50; Re -2.75 0.82 -3.50; Re 4.13 -0.58 -1.79; Re 2.75 -2.85 -2.25; Re -2.75 -2.85 -2.25"}, "saddle of the descent by exchange": {"energy_over_the_terrace_site_eV": 0.962, "nearest_neighbours_A": "1 Re at 2.32, 2 Re at 2.44", "distance_beyond_the_edge's_row_A": -0.6, "height_over_the_edge's_row_A": 1.17, "most_displaced_atom_of_the_slab": "Re, by 1.27 Å, with its neighbours 1 Ni at 2.32, 2 Re at 2.40, 1 Re at 2.76 Å", "adatom's_Bader_charge_e": -0.24, "adatom's_Hirshfeld_moment_muB": 0.0, "change_in_the_work_function_eV": 0.01, "adatom's_rough_share_of_the_motion_along_the_path": 0.43, "atoms_around_the_adatom_A": "Ni 0.00 0.00 0.00; Re 0.00 2.12 -0.95; Re 1.36 -1.43 -1.43; Re -1.36 -1.43 -1.43; Re 2.77 0.80 -0.99; Re -2.77 0.80 -0.99; Re 0.00 -0.08 -3.24; Re 1.44 2.26 -2.86; Re -1.44 2.26 -2.87; Re 0.00 -3.68 -2.01"}, "site at the step's foot": {"energy_over_the_terrace_site_eV": -0.482, "nearest_neighbours_A": "1 Re at 2.42, 1 Re at 2.58, 1 Re at 2.59, 1 Re at 2.64, 1 Re at 2.65", "distance_beyond_the_edge's_row_A": 2.35, "height_over_the_edge's_row_A": -0.16, "most_displaced_atom_of_the_slab": "Re, by 0.14 Å", "adatom's_Bader_charge_e": -0.16, "adatom's_Hirshfeld_moment_muB": 0.0, "change_in_the_work_function_eV": -0.04, "atoms_around_the_adatom_A": "Ni 0.00 0.00 0.00; Re -0.01 -0.97 -2.22; Re 1.38 1.40 -1.67; Re -1.40 1.40 -1.67; Re 1.37 -2.22 -0.38; Re -1.40 -2.22 -0.38; Re 2.75 -0.93 -2.10; Re -2.78 -0.93 -2.10; Re -0.01 3.71 -1.22; Re -0.01 1.10 -3.93"}, "saddle along the step's foot": {"energy_over_the_terrace_site_eV": -0.073, "nearest_neighbours_A": "1 Re at 2.37, 1 Re at 2.40, 2 Re at 2.69", "distance_beyond_the_edge's_row_A": 2.27, "height_over_the_edge's_row_A": -0.03, "most_displaced_atom_of_the_slab": "Re, by 0.09 Å", "adatom's_Bader_charge_e": -0.06, "adatom's_Hirshfeld_moment_muB": 0.0, "change_in_the_work_function_eV": -0.06, "adatom's_rough_share_of_the_motion_along_the_path": 0.95, "atoms_around_the_adatom_A": "Ni 0.00 0.00 0.00; Re 0.00 -2.32 -0.48; Re 0.00 1.54 -1.84; Re -1.37 -0.83 -2.17; Re 1.37 -0.83 -2.17; Re -2.77 -2.21 -0.46; Re 2.77 -2.21 -0.46; Re -2.75 1.52 -1.86; Re 2.75 1.52 -1.86"}}, "clean_surface": {"work_function_eV": {"r²SCAN+rVV10": 4.77, "PBEsol": 4.76, "RPBE": 4.51}}, "free_atom": {"moment_muB": {"r²SCAN+rVV10": 2.0, "PBEsol": 2.0, "RPBE": 2.0}}, "run_times": ["r²SCAN+rVV10 relaxation of a bulk metal in the DFT code (2 atoms): 15 s on 8 vCPUs (AMD EPYC).", "r²SCAN+rVV10 relaxation of a clean slab (108 atoms): 2,513 s on 16 vCPUs (AMD EPYC 9755).", "search for sites and paths on the learned potential PET-OMat-S v1.0.0 (109 atoms): 228 s on 8 vCPUs (AMD EPYC).", "r²SCAN+rVV10 single points that steer the search in the DFT code, 9 runs (109 atoms): 19 to 45 s each on one H100.", "search for sites and paths on the learned potential PET-OMAD-S v1.0.0, corrected to the DFT points so far, 4 runs (109 atoms): 182 to 351 s each on 8 vCPUs (AMD EPYC).", "r²SCAN+rVV10 points that settle a minimum, and its search for lower states, in the DFT code, 3 runs (109 atoms): 74 to 166 s each on one H100.", "r²SCAN+rVV10 points that settle a saddle, and its search for lower states, in the DFT code, 5 runs (109 atoms): 77 to 116 s each on one H100.", "r²SCAN+rVV10 single point of a clean slab, with the search for lower states, in the DFT code (108 atoms): 49 s on one H100.", "r²SCAN+rVV10 states of a free atom in the DFT code (1 atoms): 150 s on 8 vCPUs (AMD EPYC).", "r²SCAN+rVV10 single points for the adatom's vibrations in the DFT code, 6 runs (109 atoms): 32 to 84 s each on one H100.", "PBEsol relaxation of a bulk metal in the DFT code (2 atoms): 9 s on 8 vCPUs (AMD EPYC).", "PBEsol relaxation of a clean slab, 2 runs (108 atoms): 116 to 790 s each on 16 vCPUs (AMD EPYC, AMD EPYC 9755).", "PBEsol single point of a clean slab, with the search for lower states, in the DFT code (108 atoms): 512 s on 16 vCPUs (AMD EPYC).", "PBEsol states of a free atom in the DFT code (1 atoms): 58 s on 8 vCPUs (AMD EPYC).", "PBEsol points that settle a minimum, and its search for lower states, in the DFT code, 3 runs (109 atoms): 43 to 47 s each on one H100.", "PBEsol points that settle a saddle, and its search for lower states, in the DFT code, 5 runs (109 atoms): 45 to 64 s each on one H100.", "RPBE relaxation of a bulk metal in the DFT code (2 atoms): 8 s on 8 vCPUs (AMD EPYC).", "RPBE relaxation of a clean slab, 2 runs (108 atoms): 121 to 845 s each on 16 vCPUs (AMD EPYC, AMD EPYC 9755).", "RPBE single point of a clean slab, with the search for lower states, in the DFT code (108 atoms): 647 s on 16 vCPUs (AMD EPYC).", "RPBE states of a free atom in the DFT code (1 atoms): 18 s on 8 vCPUs (AMD EPYC).", "RPBE points that settle a minimum, and its search for lower states, in the DFT code, 3 runs (109 atoms): 37 to 69 s each on one H100.", "RPBE points that settle a saddle, and its search for lower states, in the DFT code, 5 runs (109 atoms): 58 to 184 s each on one H100."]}